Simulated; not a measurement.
{"formula": "Cd3BeS4", "space_group": "I-42m", "property": "barrier to an atom's migration", "of": {"atom": "S", "mechanism": "interstitial", "path": "the easiest"}, "method": {"name": "HSE06 in a supercell, on paths from nudged elastic bands in the learned potential PET-MAD", "program": "The DFT code, with UPET 0.3.1 and ASE 3.30 for the paths", "known_error": "In our tests on 21 barriers of charged defects in insulators, nearly all of them vacancies, HSE06 missed the measured one by 0.16 eV on average and was too low in 17, where r²SCAN missed by 0.13 eV; none of those defects was neutral."}, "notes": ["The barrier is the least energy, above the lowest form of one isolated interstitial, at which the hops that were found join into an endless path. The energy to make the interstitial, its binding to other defects, and zero-point motion are left out.", "The supercell has 64 atoms and repeats every 11.3 Å, with the crystal's lattice held. The supercell is neutral, but its interstitial may pass charge to the crystal's bands, and a real one may be charged. The lattice is r²SCAN's, and HSE06's own could give another barrier.", "The potential's own figures, the hops' lengths and the size corrections come from structures that the learned potential PET-MAD relaxed and DFT didn't. The potential was trained on r²SCAN.", "Each energy has its own size correction, for the strain between the defect and its periodic copies, which the potential finds in a cell of 320 atoms.", "HSE06 samples the supercell's whole zone with one special k-point.", "The limiting hop is that of DFT's path, and needn't be the one that sets the potential's own barrier.", "For such a defect a potential can be much farther from DFT than for a simple ion in a salt.", "The search follows a limited number of forms and hops, and can miss a lower path.", "Fixed settings of the search for hops, unless a run says otherwise: BFGS relaxes the defect's forms to 0.015 eV/Å or for 150 steps, whichever comes first. Each hop is first relaxed halfway along, in up to 5 of the roomiest ways past the atoms in between. Only hops that may bear on a barrier, and a few more, get a band, by one of those ways. Another way gets one only if its middle lies below that band's top, so a lower way can be missed. A band starts with 5 to 9 images between its ends, and has springs of 1 eV/Å² and the improved tangent. FIRE moves it to 0.3 eV/Å or for 25 steps, and then, with its top image climbing and looser limits for the others, to 0.04 eV/Å or for 80 steps. A band that passes a resting place is split there. A top image that hasn't settled is then moved on its own, by BFGS. A hop is given up if its ends relax to other places, if over 0.12 eV/Å is left on its top image, or if an atom jumps over 2.2 Å between images. In a larger cell BFGS relaxes each form and saddle to 0.01 eV/Å or for 110 steps, with a saddle kept from moving along its unstable mode, or along its band if none is found. It counts as lost there if its fastest atom's distance to one of its 4 nearest neighbours changes by over 0.3 Å. Any band still running 120 minutes into the search is stopped, and so is any relaxation at 180 minutes.", "Fixed settings of the denser bands in PET-MAD: up to 12 hops that still have no saddle, and may decide the easiest path or the barrier that was asked for, get such bands from two starts, and keep the lower. Those have 7 to 35 images between their ends, whatever number the run has set, and springs of 5 eV/Å². FIRE moves them whole for up to 250 steps, and only then do their top images climb, by BFGS. They are given up 220 minutes into the search, and in this potential the search's other two limits on time are 180 minutes longer than usual.", "Fixed settings of DFT's correction of a hop: it takes up to 10 quasi-Newton steps, which start from the potential's force constants and move no atom over 0.2 Å. They end once the next is predicted to change the energy by under 0.02 eV, or 0.06 after the last that is allowed, and that change is added. A saddle whose first forces reach 0.15 eV/Å (rms) is also tested by a step off it, if any step is left. HSE06 takes its own such steps after the semilocal functional's, from that one's geometry and force constants wherever it has settled the cell.", "The remaining notes are on the crystal's structure and ground state.", "The gap in r²SCAN is typically 20 to 30% too narrow, by our tests."], "values": {"barrier_eV": 0.44, "path_crosses_the_crystal": "in the ab plane", "hops_calculated_in_DFT": [{"between": "form A and form C", "length_Å": 1.12, "saddle_above_the_lowest_form_eV": 0.22}, {"between": "form A and form B", "length_Å": 1.68, "saddle_above_the_lowest_form_eV": 0.3}, {"between": "form B and form B", "atoms_move_by_Å": [1.28, 1.14, 1.14], "saddle_above_the_lowest_form_eV": 0.42}, {"between": "form C and form C", "atoms_move_by_Å": [2.21, 0.99, 0.99], "saddle_above_the_lowest_form_eV": 0.44}, {"between": "form A and form A", "atoms_move_by_Å": [1.31, 1.14, 1.14], "saddle_above_the_lowest_form_eV": 0.51}], "energy_above_the_lowest_form_eV": {"form A": 0.0, "form C": 0.14}, "neighbours_of_the_atom_that_moves_farthest": {"at_the_limiting_saddle": "1 Cd at 2.39 Å, 2 more Cd at 3.03 to 3.06 Å, 2 Be at 3.24 Å and 2 S at 2.33 to 2.38 Å", "nearest_other_atom_there": "S at 3.29 Å", "nearest_Cd_there_had_they_not_moved": "1.57 Å"}, "size_correction_in_the_barrier_eV": -0.03, "by_the_learned_potential_alone": {"barrier_eV": 0.49, "energies_along_the_limiting_hop_without_size_correction_eV": [0.31, 0.38, 0.43, 0.5, 0.43, 0.37, 0.3], "limiting_hop_bows_by_Å": 0.1}}, "structure": {"cell": {"a": 5.634, "c": 11.119}, "sites": [["Cd", "2a", 0, 0, 0], ["Cd", "4d", 0, 0.5, 0.25], ["Be", "2b", 0, 0, 0.5], ["S", "8i", 0.2186, 0.2186, 0.3887]], "relaxed_in": "r²SCAN", "starting_structure": "a calculated one from the Alexandria database"}, "ground_state": {"method": "r²SCAN", "program": "dft", "energy_above_hull_meV_per_atom": 32, "magnetic_order": "none"}, "notes_on_the_results": {"notes": ["As the potential relaxes it, without DFT, the interstitial can rest in several forms. Form A is a pair of S atoms 2.13 Å apart, in place of one on a site of S. Form B, which is 0.15 eV higher, is a pair of S atoms 2.12 Å apart, in place of one on a site of S. Form C, which is 0.31 eV higher, is a pair of S atoms 2.06 Å apart, in place of one on a site of S. Form D, which is 0.32 eV higher, is a pair of S atoms 2.08 Å apart, in place of one on a site of S.", "For the other form, DFT's energy is that of a structure which the potential relaxed and DFT didn't, since DFT's forces on it were already small.", "For comparison, r²SCAN by the DFT code puts the limiting saddle 0.43 eV above the same form of the interstitial, with the same correction for the cell's size, where HSE06 has 0.44. r²SCAN's forces were already small for the interstitial and the saddle, which it left as the potential had relaxed them.", "The interstitial and the saddle were both started with a spin, and ended with none.", "On the interstitial as the potential had relaxed it, HSE06 found forces of 0.08 eV/Å (rms), and took 1 step, which moved atoms by up to 0.06 Å. On the saddle as the potential had relaxed it, HSE06 found forces of 0.06 eV/Å (rms), and took 1 step, which moved atoms by up to 0.06 Å.", "Of 40 candidate hops, the potential has a finished band for 23. The search dropped 12 of the 40 beforehand, for lying over about 5 eV halfway or for sliding to another resting place. With no correction for the cell's size, it has the limiting hop's top at 0.50 eV. The lowest hops that this calculation left to the potential are one from form B to form B, of 1.52 Å along ⟨110⟩, with its top at 0.40 eV; one from form D to form D, of 0.98 Å along ⟨110⟩, at 0.41 eV; one from form B to form D, of 1.52 Å, at 0.44 eV. Those with no finished band include one from form C to form B, in which 3 atoms move, by 2.43, 1.16 and 1.16 Å, whose roughly relaxed middle lies at 0.59 eV.", "HSE06's barrier was sought only for the easiest path. In the semilocal functional, the easiest path takes 0.46 eV, and joining hops into one network in all three directions takes 0.76 eV, by a calculation that rests partly on structures which only the potential relaxed.", "In the supercell the potential has 0.54 eV for the saddle that limits its own easiest path, and on the same structures, with no atom moved, a second potential, PET-OMat, has 0.49 eV."]}, "run_times": {"this_property": ["HSE06 single point, 14 runs: from 8 s (8 atoms, 32 k-points) to 8.2 min (65 atoms, 1 k-point, spin-polarised) on 16 vCPUs, summing to 56 min.", "r²SCAN single point (8 atoms, 32 k-points): 3 s on 4 vCPUs (AMD EPYC).", "The learned potential PET-MAD, relaxations and nudged elastic bands for an interstitial's hops, then single points of the smaller cell in PET-OMat (65 atoms, at least 23 paths, minima and saddles relaxed again with 321 atoms): 19 min on 16 vCPUs (Intel Xeon).", "The learned potential PET-MAD, finite-difference Hessian to precondition DFT's steps, 7 runs (65 atoms): 40 to 52 s each on 4 vCPUs (AMD EPYC), summing to 5.6 min.", "r²SCAN single point, 7 runs (65 atoms, 1 k-point, spin-polarised): 14 to 41 s each on 16 vCPUs, summing to 2.9 min.", "Together these used 21 vCPU-hours."]}}